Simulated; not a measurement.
{"material": "amorphous As₈Se₈₇S₅", "nominal_atomic_percent": {"As": 8.0, "S": 5.0, "Se": 87.0}, "how_its_cells_were_made": "A learned potential (a NEP) cooled 6 melts of about 100 atoms (starting temperature 1200 K) at 0.7 K/ps, under 0.3 GPa, and another, PET-MAD, annealed them. VASP, in r²SCAN+rVV10 without spin, then relaxed each glass's atoms and volume at 0 K. The melts were cooled under a load, which was chosen to bring six trial glasses near their measured densities. So fast a quench leaves more disorder than a real glass has, and the composition may really crystallise or unmix.", "cell": "Number 1 of 6. One cell's values scatter about the glass's.", "atoms_in_the_cell": {"As": 8, "S": 5, "Se": 87}, "structure": {"method": "A learned potential's quench, last relaxed in r²SCAN+rVV10 by our DFT code.", "cubic_cell_side_angstrom": 14.507, "positions_angstrom": {"As": [[7.35, 8.59, 3.16], [10.81, 3.28, 4.43], [14.45, 11.6, 13.66], [1.38, 8.83, 12.01], [10.15, 12.85, 12.77], [8.17, 5.76, 6.77], [10.79, 0.55, 10.11], [4.19, 11.2, 14.08]], "S": [[12.13, 14.01, 8.65], [6.12, 8.59, 13.22], [3.16, 13.56, 9.33], [12.15, 3.01, 6.24], [6.37, 10.45, 14.03]], "Se": [[13.84, 2.46, 9.16], [5.47, 7.23, 4.24], [5.3, 3.28, 1.87], [11.03, 14.46, 6.79], [11.42, 10.06, 0.72], [8.85, 8.98, 4.98], [11.83, 5.13, 6.98], [6.93, 3.03, 8.88], [4.32, 3.32, 11.95], [0.56, 1.49, 10.9], [0.8, 5.18, 11.36], [8.41, 2.71, 11.92], [10.41, 7.37, 4.07], [5.38, 7.99, 6.46], [3.87, 4.51, 0.48], [14.07, 0.53, 0.48], [10.66, 8.45, 7.88], [14.48, 11.08, 2.45], [4.55, 13.16, 12.69], [4.46, 12.37, 1.66], [8.57, 9.11, 8.73], [3.13, 1.87, 13.42], [7.28, 0.75, 8.44], [12.54, 9.64, 8.79], [2.6, 4.04, 8.76], [1.12, 13.71, 13.86], [12.74, 9.48, 2.57], [7.8, 4.97, 12.02], [8.96, 7.08, 2.19], [13.85, 5.89, 7.87], [10.16, 7.51, 12.98], [3.07, 10.47, 4.67], [8.99, 4.16, 8.36], [5.97, 6.07, 7.72], [8.68, 2.38, 5.13], [7.46, 4.35, 4.87], [7.15, 13.24, 5.09], [5.33, 0.04, 5.74], [11.51, 11.39, 4.81], [9.07, 9.5, 12.38], [4.0, 0.28, 3.74], [4.72, 10.52, 10.5], [9.65, 13.02, 2.44], [8.64, 12.72, 10.83], [12.52, 5.37, 13.88], [13.95, 7.21, 14.41], [2.19, 6.8, 5.36], [13.42, 3.64, 2.31], [4.87, 0.47, 14.18], [0.73, 5.06, 2.49], [3.17, 3.35, 6.61], [13.88, 9.51, 6.88], [8.81, 1.99, 1.1], [0.2, 5.87, 4.7], [13.54, 8.59, 12.55], [4.7, 10.39, 2.95], [9.63, 6.15, 11.11], [1.18, 13.47, 8.35], [12.05, 14.1, 11.95], [6.34, 7.1, 0.34], [11.76, 2.79, 10.13], [10.01, 2.29, 13.59], [6.87, 14.27, 10.55], [11.64, 5.06, 1.51], [4.18, 6.73, 1.23], [4.44, 11.92, 8.6], [9.39, 10.84, 1.62], [13.61, 11.6, 5.83], [11.36, 1.15, 3.29], [1.27, 10.23, 0.68], [10.9, 10.86, 11.66], [0.48, 0.92, 2.63], [6.58, 11.02, 5.76], [3.71, 2.56, 3.51], [7.55, 11.07, 8.0], [1.48, 8.85, 4.21], [13.48, 6.12, 10.2], [8.0, 14.31, 1.21], [4.0, 2.41, 9.85], [4.04, 8.37, 9.86], [1.74, 14.28, 6.2], [0.16, 3.22, 12.49], [1.25, 2.06, 6.02], [1.71, 8.36, 9.64], [1.12, 11.2, 11.6], [10.13, 12.3, 6.48], [13.31, 0.2, 4.16]]}}, "density": {"method": "The volume that VASP's r²SCAN+rVV10 gave after the learned potential's quench.", "known_error": "It was about 4% under the measured density in 32 chalcogenide glasses and films.", "g_per_cm3": 4.15}, "thermal_conductivity": {"method": "Calculated by the harmonic theory of Allen and Feldman, in r²SCAN+rVV10 without spin, by our plane-wave PAW DFT code. That relaxed the cell's atoms again at its volume, to 0.003 eV/Å, and found its force constants by perturbation theory, at 300 eV and Γ. They were interpolated to 4×4×4 wavevectors, with the long-ranged forces of the Born charges. A mode's diffusivity sums its couplings to the others by the heat flux, and we gave that sum's delta function a Gaussian's standard deviation of 0.34 meV, which is four spacings of the lower half of the modes. The modes have Bose–Einstein statistics, and the structure is frozen at every temperature. Anharmonicity, the long free paths of sound waves, any electrons' heat and a film's interfaces are left out.", "known_error": "It usually reads low, and it failed its check on changes. For about 35 chalcogenide glasses and films at room temperature, it gave a median of about 0.75 of the measured value, and 0.6 to 1.15 for eight in ten. Most bulk selenides read about 0.7, as did Ge₂Sb₂Te₅, the best-measured film, while one laboratory's films and two Te-rich glasses mostly read high. It followed the changes among bulk Ge–Ga–Se glasses, but among like tellurides it did worse than assuming none. Other temperatures are unchecked, and many such glasses soften or crystallise below 600 K.", "at_300_k_w_per_m_k": 0.139, "along_x_y_and_z_at_300_k_w_per_m_k": [0.114, 0.16, 0.142], "by_temperature_w_per_m_k": {"100 K": 0.129, "150 K": 0.134, "200 K": 0.137, "250 K": 0.138, "300 K": 0.139, "400 K": 0.139, "500 K": 0.14, "600 K": 0.14}}, "dielectric_response": {"method": "Perturbation theory in r²SCAN+rVV10 by our DFT code, on one shifted k-point, with the ions' part from the harmonic modes at Γ. One soft mode can dominate that part in a cell.", "known_error": "These weren't checked against measurements, and defect levels in a quenched cell's gap can inflate them. In 99 chalcogenide cells the electronic constant was a median 6% above that of a method in VASP, and the static one 9%.", "electronic_dielectric_constant": 7.51, "static_dielectric_constant": 8.89, "mean_born_charges_e": {"As": 1.51, "S": -0.47, "Se": -0.11}}, "run_times": ["r²SCAN+rVV10 relaxation, perturbation theory with a field and Allen–Feldman sums in our DFT code (100 atoms): 1,062 s on 16 vCPUs (AMD EPYC)."]}